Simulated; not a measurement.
{"formula": "CuClF2", "space_group": "P-1", "property": "relaxed structure and formation energy", "method": {"name": "r²SCAN+rVV10", "program": "dft", "known_error": "On layered crystals in our tests, it missed measured formation enthalpies by 0.08 eV per atom and volumes by 1.9% on average; but in 131 F-rich crystals, r²SCAN+rVV10, mostly without a U, made every volume smaller than the measured one, by 6% on average. Its competing phases and elements may have used any of our builds. Put on one zero, their energies agreed within 0.13 meV per atom in nine of ten, but about one magnetic run in fifty ended in another state."}, "notes": ["The hull is built from a list of measured and predicted phases of these elements, in the same method. Most of those were relaxed by a learned potential and then loosely by DFT, which in a few left the potential's cell as it was.", "In our tests the cohesive energies of 22 transition metals missed by 0.4 eV per atom on average, and a compound carries its elements' errors in proportion.", "A label such as F1 counts that element's sites, in the structure's order.", "The formation energy is relative to fcc Cu, Cl₂ molecules and F₂ molecules.", "Our list of phases has no other structure of this formula, so none was compared.", "Without a U, the gap in r²SCAN+rVV10 of a compound with moments on an open d shell can be several times too narrow.", "r²SCAN+rVV10 can choose the wrong magnetic order, or give one to a crystal that really has none."], "caution": "Some of these results are doubtful; see the notes after them.", "values": {"formation_energy_eV_per_atom": -1.351, "energy_above_hull_meV_per_atom": 92, "cohesive_energy_eV_per_atom": 3.16, "band_gap_eV": 1.02, "gap_is_direct": false, "least_direct_gap_eV": 1.06, "density_g_per_cm3": 3.51, "volume_Å3_per_atom": 16.22, "magnetic_order": "ferromagnetic", "kind_of_order_is_decided_in_this_method": false, "net_moment_μB_per_formula_unit": 1.0, "dimensions_of_bonding": 2, "is_polar": false, "nearest_neighbours_Å": {"Cu–F": 1.9, "Cl–Cl": 1.99}, "neighbours": {"Cu": "6 F (4 at 1.90 to 1.92 and 2 at 2.42 to 2.46 Å)", "Cl": "1 Cl at 1.99 Å", "F1": "3 Cu (1 at 1.90, 1 at 1.92 and 1 at 2.46 Å, the nearest two 98° apart)", "F2": "3 Cu (1 at 1.90, 1 at 1.92 and 1 at 2.42 Å, the nearest two 98° apart)"}, "shortest_distances_of_other_pairs_Å": {"Cu–Cu": 2.87}, "lowest_mixture_of_other_formulas": [{"formula": "CuF2", "space_group": "P2_1/c", "share_of_atoms": 0.75, "formation_energy_eV_per_atom": -1.855, "structure_is_from": "the Materials Project"}, {"formula": "Cl2", "space_group": "Cmce", "share_of_atoms": 0.25, "formation_energy_eV_per_atom": -0.207, "structure_is_from": "the Materials Project"}], "energy_above_that_mixture_meV_per_atom": 92}, "structure": {"cell": {"a": 3.462, "b": 5.223, "c": 7.409, "alpha": 90.88, "beta": 100, "gamma": 100.01}, "sites": [["Cu", "2i", 0.2504, 0.2495, 0.4982], ["Cl", "2i", 0.1175, 0.189, 0.0107], ["F", "2i", 0.2512, 0.5631, 0.3712], ["F", "2i", 0.2534, 0.9375, 0.627]], "relaxed_in": "r²SCAN+rVV10", "before_relaxation": {"source": "a calculated one from the Alexandria database", "space_group": "P1", "cell": {"a": 3.62, "b": 5.365, "c": 7.993, "alpha": 82.81, "beta": 87.24, "gamma": 78.27}, "sites": [["Cu", "1a", 0, 0, 0], ["Cu", "1a", 0.4983, 0.4997, 0.9995], ["Cl", "1a", 0.1264, 0.4318, 0.5152], ["Cl", "1a", 0.3401, 0.0667, 0.4869], ["F", "1a", 0.0681, 0.7052, 0.8782], ["F", "1a", 0.4299, 0.7944, 0.1215], ["F", "1a", 0.5669, 0.2023, 0.8799], ["F", "1a", 0.9304, 0.2971, 0.1198]]}}, "notes_on_the_results": {"notes": ["DFT reaches this structure both by itself and after a learned potential has taken the relaxation's first steps. No distortion of lower symmetry was looked for, except any that an order of spins or orbitals brings, so the crystal may be unstable against one.", "Another state ties with parallel spins, which are shown by convention.", "The crystal's relaxation began in space group P1 with 8 atoms in the primitive cell, and ended within 0.03 Å of the higher symmetry of space group P-1.", "Through its 6 F, Cu shares edges with 6 Cu. That count leaves out Cl.", "The strongest bonds, judged by their lengths, form layers and separate Cl₂ groups, and the shortest contact between those is Cl–F at 3.20 Å.", "The magnetic order is undecided, since the lowest states are too close to rank with confidence.", "The gap depends on the order: in r²SCAN+rVV10 and on the same k-points, another state, with opposed spins and no net moment, has a gap that is 0.06 eV wider.", "The band gap is indirect, from the zone-boundary point k = (0, 0.5, −0.5) to a point near k = (−0.14, 0.46, 0.51). At their nearest, the two edges' k-points lie 0.27 Å⁻¹ apart. Both edges of the gap belong to the minority spin. The least direct gap within one spin lies at a point near k = (−0.02, 0.46, 0.46). Here k is in the reciprocal axes of the conventional cell."]}, "run_times": {"relaxation_and_ground_state": ["The learned potential PET-MAD, first guess at the structure, which DFT may not use (8 atoms): 10 s on 4 vCPUs (Intel Xeon).", "r²SCAN+rVV10 single point, 8 runs (8 atoms): from 8 s (48 k-points, light settings) to 19 s (72 k-points, spin-polarised) on 4 vCPUs (Intel Xeon), summing to 1.8 min.", "r²SCAN+rVV10 single point, 22 runs (spin-polarised, light settings): from 5 s (16 atoms, 24 k-points) to 43 s (32 atoms, 16 k-points) on 16 vCPUs (Intel Xeon), summing to 4.1 min.", "r²SCAN+rVV10 relaxation, 12 runs (spin-polarised): from 6 s (8 atoms, 80 k-points, 2 steps) to 53 s (16 atoms, 176 k-points, 2 steps) on 16 vCPUs, summing to 5.8 min.", "r²SCAN+rVV10 single point with band energies, 3 runs (8 atoms, 352 k-points, spin-polarised): from 13 s (bands at 15 k-points) to 48 s (bands at 251 k-points) on 16 vCPUs, summing to 80 s.", "Together these used 3.1 vCPU-hours."]}}